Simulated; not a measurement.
{"formula": "LiFeAlF6", "space_group": "P4_2nm", "property": "band gap", "method": {"name": "HSE06, without phonons or spin–orbit coupling", "program": "dft", "known_error": "In our tests on 44 magnetic insulators of 3d metals, HSE06 missed the measured gap, mostly an edge of absorption, by 0.7 eV on average, and was usually too wide."}, "notes": ["The least direct gap is taken within one spin.", "HSE06's band edges were sought on its k-mesh, at points where the ground state's bands lie at or near their edges, and where its own levels pointed to a narrower gap. So a place that symmetry doesn't fix is usually taken from those bands, and is only rough.", "Excitations within a partly filled d shell can absorb light far below this gap.", "Coordinates of k are in the reciprocal axes of the conventional cell.", "The remaining notes are on the crystal's structure and ground state.", "r²SCAN+U can choose the wrong magnetic order, or give one to a crystal that really has none."], "caution": "The crystal's structure or ground state is in some doubt; see the notes after the results.", "structure": {"cell": {"a": 4.573, "c": 9.033}, "sites": [["Li", "2a", 0, 0, 0], ["Fe", "2a", 0, 0, 0.3276], ["Al", "2a", 0, 0, 0.6616], ["F", "4c", 0.1881, 0.1881, 0.8126], ["F", "4c", 0.1924, 0.1924, 0.5154], ["F", "4c", 0.2212, 0.2212, 0.1588]], "relaxed_in": "r²SCAN+U (U = 2.5 eV on Fe)", "starting_structure": "a calculated one from the Alexandria database"}, "values": {"band_gap_eV": 4.41, "gap_type": "indirect, but nearly direct", "valence_top_at": "A", "conduction_bottom_at": "near k = (0.3, 0.3, 0.47)", "least_direct_gap_eV": 4.42, "least_direct_gap_at": "near k = (0.35, 0.35, 0.5)", "sizes_of_the_largest_moments_within_atomic_spheres_μB": {"Fe": 3.48}}, "ground_state": {"method": "r²SCAN+U", "program": "dft", "energy_above_hull_meV_per_atom": 0, "band_gap_eV": 3.63, "magnetic_order": "ferromagnetic", "kind_of_order_is_decided_in_this_method": false}, "notes_on_the_results": {"notes": ["Both edges belong to the minority spin.", "The remaining notes are on the crystal's structure and ground state.", "The magnetic order is undecided, since the lowest states are too close to rank with confidence."]}, "run_times": {"this_property": ["HSE06 single point with band energies (18 atoms, 32 k-points, bands at 2 k-points, spin-polarised): 45 s on 16 vCPUs (Intel Xeon)."]}}